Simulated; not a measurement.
{"formula": "MnTi3S8", "space_group": "R-3m", "property": "dielectric response", "method": {"name": "PBEsol+U (U = 3.9 eV on Mn) perturbation theory, at 0 K", "program": "dft", "known_error": "In our tests of PBEsol on magnetic insulators, nearly all with a U, the electronic permittivity was typically 17% above the measured one (17 crystals, whose mean errors ran from 5 to 40%), and the static one typically 15% off, mostly too high, and at worst by about 43% (19, many measured at room temperature), but no tested crystal was made of layers or chains."}, "notes": ["HSE06, or a U, can also open a gap in a crystal that is really a metal, and an insulator's response then doesn't apply to it.", "The remaining notes are on the crystal's structure and ground state.", "r²SCAN+rVV10 can give a metal moments that are too large, or that the real one lacks, and can choose the wrong order."], "caution": "The crystal's structure or ground state is in some doubt; see the notes after the results.", "values": {"static_permittivity": null, "electronic_permittivity": null, "ionic_permittivity": null, "refractive_index": null, "principal_refractive_indices": null, "birefringence": null, "reflectance_below_the_gap": null, "electronic_polarisability_Å3_per_formula_unit": null, "static_permittivity_tensor": null, "electronic_permittivity_tensor": null, "born_charges_e": null, "infrared_active_frequencies_cm-1": null, "permittivity_that_each_adds": null, "other_optical_frequencies_cm-1": null, "highest_polar_longitudinal_frequency_cm-1": null}, "structure": {"cell": {"a": 6.766, "c": 17.744}, "sites": [["Mn", "3a", 0, 0, 0], ["Ti", "9e", 0.5, 0, 0], ["S", "6c", 0, 0, 0.2539], ["S", "18h", 0.1624, 0.8376, 0.0785]], "relaxed_in": "r²SCAN+rVV10", "starting_structure": "a calculated one from the Alexandria database"}, "ground_state": {"method": "r²SCAN+rVV10", "program": "dft", "energy_above_hull_meV_per_atom": 29, "magnetic_order": "antiferromagnetic"}, "notes_on_the_results": {"notes": ["No permittivity is given. In r²SCAN+rVV10 the gap is under 0.3 eV, so the crystal was relaxed again in PBEsol+U, with a U of 3.9 eV on Mn. These results are for that crystal, and the structure that is given is the one from which it began. The new cell is 0.6% smaller. In PBEsol+U the crystal has no gap, so it screens a steady field completely.", "The crystal has no gap in r²SCAN+rVV10, and a separate run found one of 0.40 eV in HSE06.", "The remaining notes are on the crystal's structure and ground state.", "The crystal's relaxation began in space group C2/m with 12 atoms in the primitive cell, and ended within 0.03 Å of the higher symmetry of space group R-3m.", "A non-collinear magnetic order, of which none was calculated, is likely to be lower.", "The ground state's bands, in r²SCAN+rVV10, touch or overlap only slightly, and that functional can close a real gap."]}, "run_times": {"this_property": ["r²SCAN+U+rVV10 single point, 6 runs (24 atoms, 24 k-points, spin-polarised): 13 to 52 s each on 16 vCPUs (Intel Xeon), summing to 2.3 min.", "r²SCAN+U+rVV10 single point, 6 runs (24 atoms, 12 k-points, spin-polarised, light settings): 22 to 34 s each on 4 vCPUs (Intel Xeon), summing to 2.9 min.", "r²SCAN+U+rVV10 search for the lowest filling of the orbitals, 2 runs (24 atoms, 8 k-points, spin-polarised, light settings): 51 s to 2.9 min each on 4 vCPUs (Intel Xeon).", "r²SCAN+U+rVV10 relaxation, 2 runs (24 atoms, spin-polarised): 1.7 min (90 k-points, 7 steps) and 3.3 min (200 k-points, 2 steps) on 16 vCPUs (Intel Xeon).", "PBEsol+U single point, 12 runs (24 atoms, spin-polarised): from 16 s (12 k-points, light settings) to 54 s (24 k-points) on 4 vCPUs (Intel Xeon), summing to 6.2 min.", "PBEsol+U search for the lowest filling of the orbitals, 2 runs (24 atoms, 8 k-points, spin-polarised, light settings): 22 to 41 s each on 4 vCPUs (Intel Xeon).", "PBEsol+U relaxation, 2 runs (24 atoms, spin-polarised): 66 s (200 k-points, 3 steps) and 75 s (90 k-points, 7 steps) on 16 vCPUs (Intel Xeon).", "PBEsol+U single point with band energies (24 atoms, 200 k-points, bands at 154 k-points, spin-polarised): 71 s on 16 vCPUs (Intel Xeon).", "Together these used 3.8 vCPU-hours."]}}